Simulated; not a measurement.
{"formula": "C38H30Ge2O2Pt", "space_group": "P-1", "property": "refractive index and optical absorption", "method": {"name": "r²SCAN+rVV10 by independent particles, moved to HSE06's gap, without excitons, local fields, phonons or spin–orbit coupling", "program": "dft", "known_error": "In our tests on three crystals of molecules or rare-gas atoms the refractive index was 6 to 9% too high, partly because their relaxed cells are denser than the measured ones."}, "notes": ["If p, d or f levels of Pt form a band edge, spin–orbit coupling mixes them, which can brighten a weak or forbidden transition, though not one that parity forbids, and can shrink the spread between polarisations.", "The onsets rest on HSE06's gap, which is too narrow in such crystals, and leave out excitons, which lower a real edge and so take back much of that error, or reverse it. In our two tests, that gap lay 0.3 and 0.4 eV above the measured edge of absorption.", "Coordinates of k are in the reciprocal axes of the conventional cell."], "caution": "The crystal's structure or ground state is in some doubt; see the notes after the results.", "values": {"refractive_index_at_long_wavelengths": 1.87, "electronic_permittivity": 3.51, "refractive_index_at_589_nm": 1.94, "refractive_index_at_589_nm_by_polarisation": {"at 12° from c": 1.9, "at 37° from a": 1.93, "at 57° from a": 2.0}, "birefringence_at_long_wavelengths": 0.102, "birefringence_at_589_nm": 0.103, "abbe_number": null, "onset_of_direct_absorption_at_1_per_μm_eV": 3.23, "onset_above_band_gap_eV": 0.92, "onset_of_direct_absorption_at_10_per_μm_eV": 4.21, "direct_absorption_at_589_nm_per_μm": 0, "efficiency_of_an_ideal_solar_cell_0.5_μm_thick_by_direct_absorption_percent": 2.1}, "structure": {"cell": {"a": 8.37, "b": 9.33, "c": 11.227, "alpha": 72.99, "beta": 78.11, "gamma": 66.16}, "sites": [["Pt", "1a", 0, 0, 0], ["Ge", "2i", 0.1756, 0.0985, 0.8065], ["H", "2i", -0.0181, 0.4205, 0.8875], ["H", "2i", 0.0343, 0.3884, 0.5877], ["H", "2i", 0.0243, 0.0684, 0.2541], ["H", "2i", 0.0657, 0.6462, 0.8815], ["H", "2i", 0.1833, 0.5418, 0.5611], ["H", "2i", 0.1517, 0.3954, 0.3079], ["H", "2i", 0.2375, 0.9991, 0.4014], ["H", "2i", 0.2276, 0.3299, 0.0988], ["H", "2i", 0.3199, 0.7322, 0.5548], ["H", "2i", 0.3518, 0.959, 0.5809], ["H", "2i", 0.3671, 0.6391, 0.798], ["H", "2i", 0.3634, 0.2502, 0.4678], ["H", "2i", 0.4206, 0.5922, 0.2872], ["H", "2i", 0.4971, 0.1809, 0.7194], ["H", "2i", 0.4913, 0.8774, 0.949], ["C", "2i", 0.0208, 0.1553, 0.6776], ["C", "2i", 0.0251, 0.6967, 0.4098], ["C", "2i", 0.058, 0.9521, 0.3209], ["C", "2i", 0.1136, 0.4157, 0.8495], ["C", "2i", 0.147, 0.6569, 0.4933], ["C", "2i", 0.1608, 0.5438, 0.8464], ["C", "2i", 0.1793, 0.913, 0.4041], ["C", "2i", 0.1804, 0.7944, 0.0352], ["C", "2i", 0.2246, 0.7647, 0.49], ["C", "2i", 0.2335, 0.2826, 0.8046], ["C", "2i", 0.2767, 0.3039, 0.2868], ["C", "2i", 0.3291, 0.5406, 0.7989], ["C", "2i", 0.3183, 0.2667, 0.17], ["C", "2i", 0.4, 0.9326, 0.7683], ["C", "2i", 0.4013, 0.2823, 0.7552], ["C", "2i", 0.3955, 0.2224, 0.3763], ["C", "2i", 0.444, 0.8955, 0.6512], ["C", "2i", 0.4487, 0.4104, 0.7519], ["C", "2i", 0.4786, 0.1493, 0.1429], ["O", "2i", 0.2877, 0.6695, 0.0565]], "relaxed_in": "r²SCAN+rVV10", "starting_structure": "a measured one from the Crystallography Open Database"}, "ground_state": {"method": "r²SCAN+rVV10", "program": "dft", "energy_above_hull_meV_per_atom": 223, "magnetic_order": "none"}, "notes_on_the_results": {"notes": ["Every transition is moved up by 0.66 eV, which makes the least direct gap 2.36 eV, as in HSE06. The band gap in HSE06 is 2.31 eV, and without phonons nothing is absorbed between the two.", "The transition across r²SCAN+rVV10's least direct gap, at a point near k = (0.26, 0.44, 0.45), is forbidden or nearly so: its Kane energy 2|p|²/m is under 0.01 eV. The first transition at that point whose mean Kane energy is 1 eV or more lies 2.04 eV higher.", "Direct absorption that is under 1 per μm, but can still matter in a thick piece, begins at the least direct gap of 2.36 eV.", "Some polarisation reaches 1 per μm at 3.22 eV, and at 3.48 eV all of them do, a spread of 0.26 eV. The first polarisation lies at 10° from c and the last at 20° from a, 87° apart.", "Up to 9 eV, the mean ε₂, smoothed by 0.1 eV, has peaks of 0.54 at 3.4 eV, 2.5 at 4.4 eV, 8.3 at 5.7 eV and 1.6 at 7.7 eV.", "The mean index rises by 0.0576 from 656 to 486 nm, for an Abbe number of 16.4, which doesn't count, since the crystal absorbs at or near those wavelengths.", "Sunlight (AM1.5G) offers 8.8 mA/cm² above the band gap of 2.31 eV, of which a film 500 nm thick on a mirror, with no reflection at its front, absorbs 1.2. With only the radiative loss of a perfect absorber with that gap, a film's efficiency would be 2.1%.", "The remaining notes are on the crystal's structure and ground state.", "Its volume ends 7% smaller than in the measured structure from which it began. The calculation leaves out thermal and zero-point expansion.", "In our tests on crystals of molecules, so narrow a gap in r²SCAN+rVV10 was typically 25 to 40% narrower than HSE06's."]}, "run_times": {"this_property": ["HSE06 single point with band energies (73 atoms, 12 k-points, bands at 7 k-points): 48 s on 32 vCPUs (Intel Xeon).", "r²SCAN+rVV10 single point with independent-particle optics (73 atoms, 24 k-points, 12-point k-mesh for the optics, 306 bands, k·p interpolation between the k-points): 31 s on 16 vCPUs (AMD EPYC).", "r²SCAN+rVV10 single point with independent-particle optics (73 atoms, 24 k-points, 1 k-point for the optics, 101 empty bands): 72 s on 16 vCPUs (Intel Xeon).", "Together these used 53 vCPU-minutes."]}}